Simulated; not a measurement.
{"series": "Core levels of the products of the adsorption of HF on hydroxylated Al₂O₃", "what_changes": "its form and face", "about": "These values are gathered from the members' own records, and the series may have further members that aren't given here. A pair of members is compared in the methods that have both. The methods disagree on it if two put it in opposite orders, each by more than any stated margin, and it's otherwise too close to tell if one is within that margin. Signs are counted likewise. A percentage is null where the mean size is within the margin. Agreement between methods doesn't show that they're right.", "quantities": [{"quantity": "F 1s binding energy from the clean face's vacuum level, in eV", "methods_and_checks": ["Plane-wave PAW DFT in VASP 6.6.1, as the difference of total energies with and without a core hole, corrected on a surface for the hole's periodic images. Each functional takes the same structure, which r²SCAN+rVV10 in our DFT code relaxed, mostly from a learned potential's proposal. Each element's binding energies are tied to one measured line, so the functionals' agreement on their size shows little, and it's their changes between members that test them. The runs have a frozen core, and on our test molecules r²SCAN's 2p shifts of Al, Si, P and S were on average 6 to 7% larger than all-electron PySCF's, by up to 0.6 eV, and some metals' were off by as large a share or more. A small shift whose initial- and final-state parts nearly cancel can be off by a larger one. A member with unlike atoms of an element gives the sort that its note names. Unless the quantity names an element, that atom can be of another element from one member to the next, as the one that binds comes first. Outside metals each face has its own zero, its vacuum level, so a change of binding energy between faces includes that of their potentials, and spectra wouldn't show it as it stands. Members can differ in their site and coverage, and their own records have the known errors."], "members": [{"member": "hydroxylated α-Al₂O₃(1-102), with 4.1 terminal OH and 4.1 bridging OH per nm²", "note": "1s of F, bonded to Al of the surface; its sort is unchecked against measurements", "r²SCAN": 689.87, "HSE06": 689.78, "PBEsol": 689.87}, {"member": "amorphous Al₂O₃ with 7.2 OH per nm²", "note": "1s of F, bonded to Al of the surface; its sort is unchecked against measurements", "r²SCAN": 689.92, "HSE06": 689.86, "PBEsol": 689.9}], "agreement": {"margin": 0.1, "all methods": {"on_each_member's_sign": {"agree": 2, "disagree": 0}, "on_each_pair's_order": {"agree": 0, "disagree": 0, "too_close_to_tell": 1}}, "HSE06 against r²SCAN": {"on_each_member's_sign": {"agree": 2, "disagree": 0}, "on_each_pair's_order": {"agree": 0, "disagree": 0, "too_close_to_tell": 1}, "mean_difference": -0.075, "mean_absolute_difference_as_percent_of_the_mean_size": 0.0, "mean_absolute_difference_in_changes_between_members_as_percent_of_their_mean_size": null}, "PBEsol against r²SCAN": {"on_each_member's_sign": {"agree": 2, "disagree": 0}, "on_each_pair's_order": {"agree": 0, "disagree": 0, "too_close_to_tell": 1}, "mean_difference": -0.01, "mean_absolute_difference_as_percent_of_the_mean_size": 0.0, "mean_absolute_difference_in_changes_between_members_as_percent_of_their_mean_size": null}}}, {"quantity": "shift from free HF's F bonded to H, in eV", "methods_and_checks": ["Plane-wave PAW DFT in VASP 6.6.1, as the difference of total energies with and without a core hole, corrected on a surface for the hole's periodic images. Each functional takes the same structure, which r²SCAN+rVV10 in our DFT code relaxed, mostly from a learned potential's proposal. Each element's binding energies are tied to one measured line, so the functionals' agreement on their size shows little, and it's their changes between members that test them. The runs have a frozen core, and on our test molecules r²SCAN's 2p shifts of Al, Si, P and S were on average 6 to 7% larger than all-electron PySCF's, by up to 0.6 eV, and some metals' were off by as large a share or more. A small shift whose initial- and final-state parts nearly cancel can be off by a larger one. A member with unlike atoms of an element gives the sort that its note names. Unless the quantity names an element, that atom can be of another element from one member to the next, as the one that binds comes first. Outside metals each face has its own zero, its vacuum level, so a change of binding energy between faces includes that of their potentials, and spectra wouldn't show it as it stands. Members can differ in their site and coverage, and their own records have the known errors."], "members": [{"member": "hydroxylated α-Al₂O₃(1-102), with 4.1 terminal OH and 4.1 bridging OH per nm²", "note": "1s of F, bonded to Al of the surface; counted from free HF's F bonded to H; its sort is unchecked against measurements", "r²SCAN": -4.44, "HSE06": -4.54, "PBEsol": -4.44}, {"member": "amorphous Al₂O₃ with 7.2 OH per nm²", "note": "1s of F, bonded to Al of the surface; counted from free HF's F bonded to H; its sort is unchecked against measurements", "r²SCAN": -4.39, "HSE06": -4.45, "PBEsol": -4.41}], "agreement": {"margin": 0.1, "all methods": {"on_each_member's_sign": {"agree": 2, "disagree": 0}, "on_each_pair's_order": {"agree": 0, "disagree": 0, "too_close_to_tell": 1}}, "HSE06 against r²SCAN": {"on_each_member's_sign": {"agree": 2, "disagree": 0}, "on_each_pair's_order": {"agree": 0, "disagree": 0, "too_close_to_tell": 1}, "mean_difference": -0.08, "mean_absolute_difference_as_percent_of_the_mean_size": 1.8, "mean_absolute_difference_in_changes_between_members_as_percent_of_their_mean_size": null}, "PBEsol against r²SCAN": {"on_each_member's_sign": {"agree": 2, "disagree": 0}, "on_each_pair's_order": {"agree": 0, "disagree": 0, "too_close_to_tell": 1}, "mean_difference": -0.01, "mean_absolute_difference_as_percent_of_the_mean_size": 0.2, "mean_absolute_difference_in_changes_between_members_as_percent_of_their_mean_size": null}}}, {"quantity": "shift from the substrate's own line, of a surface atom that the species has changed, in eV", "methods_and_checks": ["Plane-wave PAW DFT in VASP 6.6.1, as the difference of total energies with and without a core hole, corrected on a surface for the hole's periodic images. Each functional takes the same structure, which r²SCAN+rVV10 in our DFT code relaxed, mostly from a learned potential's proposal. Each element's binding energies are tied to one measured line, so the functionals' agreement on their size shows little, and it's their changes between members that test them. The runs have a frozen core, and on our test molecules r²SCAN's 2p shifts of Al, Si, P and S were on average 6 to 7% larger than all-electron PySCF's, by up to 0.6 eV, and some metals' were off by as large a share or more. A small shift whose initial- and final-state parts nearly cancel can be off by a larger one. A member with unlike atoms of an element gives the sort that its note names. Unless the quantity names an element, that atom can be of another element from one member to the next, as the one that binds comes first. Outside metals each face has its own zero, its vacuum level, so a change of binding energy between faces includes that of their potentials, and spectra wouldn't show it as it stands. Members can differ in their site and coverage, and their own records have the known errors."], "members": [{"member": "hydroxylated α-Al₂O₃(1-102), with 4.1 terminal OH and 4.1 bridging OH per nm²", "note": "2p3/2 of surface Al bonded to 5 O, and to F of the species; its sort is unchecked against measurements", "r²SCAN": 0.38, "HSE06": 0.41, "PBEsol": 0.38}, {"member": "amorphous Al₂O₃ with 7.2 OH per nm²", "note": "2p3/2 of surface Al bonded to 4 O, and to F of the species; its sort is unchecked against measurements", "r²SCAN": 0.79, "HSE06": 0.83, "PBEsol": 0.77}], "agreement": {"margin": 0.1, "all methods": {"on_each_member's_sign": {"agree": 2, "disagree": 0}, "on_each_pair's_order": {"agree": 1, "disagree": 0}}, "HSE06 against r²SCAN": {"on_each_member's_sign": {"agree": 2, "disagree": 0}, "on_each_pair's_order": {"agree": 1, "disagree": 0}, "mean_difference": 0.035, "mean_absolute_difference_as_percent_of_the_mean_size": 6.0, "mean_absolute_difference_in_changes_between_members_as_percent_of_their_mean_size": 2.4}, "PBEsol against r²SCAN": {"on_each_member's_sign": {"agree": 2, "disagree": 0}, "on_each_pair's_order": {"agree": 1, "disagree": 0}, "mean_difference": -0.01, "mean_absolute_difference_as_percent_of_the_mean_size": 1.7, "mean_absolute_difference_in_changes_between_members_as_percent_of_their_mean_size": 4.9}}}]}